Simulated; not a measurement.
{"reaction": "[FeCl₃(H₂O)₃] + e⁻ ⇌ [FeCl₃(H₂O)₃]⁻", "what": "Reduction of Fe(III) with 3 × chloride, at a net charge of 0, to Fe(II), with no proton", "ligand": {"name": "chloride", "as_a_neutral_molecule": "HCl", "SMILES_without_its_movable_protons,_and_with_its_donors_numbered": "[Cl-:1]"}, "about": "An equilibrium in water at 25 °C and infinite dilution, of the sort that decides what wet etches, cleans and polishes dissolve and keep in solution. A complex here has one central atom, and is given in its lowest form found, with whatever number of bound waters that has. Ions and ligands are crossed to fill series, so many of these species would really precipitate, polymerise or react further, or form too slowly to be seen, and none of that is considered.", "series": ["Reduction of M(III) with 3 × chloride, at a net charge of 0, to M(II), with no proton", "Reduction of Fe(III) with 3 × L, at a net charge of 0, to Fe(II), with no proton", "Reduction of Fe(III) with n × chloride, at a net charge of +3 − n, to Fe(II), with no proton", "Reduction of Fe(III) with 3 × chloride, at a net charge of q, to Fe(II), with no proton"], "method": {"solvent": "There are two models of the water, both inside a continuum. The fuller one gives each solute 12 explicit outer waters, beyond any that are bound to its centre. The other has no outer waters. The continuum has no hydrogen bonds, and hydrates small or highly charged ions too weakly, so without outer waters a reaction that neutralises charge is often too favourable by many powers of ten.", "structures": "The learned potential OrbMol-v2, with a cheap continuum and corrections from DFT, searched the number of bound waters, the donors, the protons' places, the shape and the conformation. The lowest forms were then relaxed in B3LYP-D4 by PySCF, in C-PCM water with SMD's radii, with def2-SVP on H to F, def2-TZVP on heavier atoms (less the main groups' f functions), and diffuse functions on N, chalcogens and halogens. They were ranked by their free energy in ωB97M-V, the main method, less 8 kJ/mol for each bound water, which is our estimate of its gain from outer waters. The lowest was given outer waters, as were any close second and any likely form with one or two more bound waters, which may last only among outer ones. The lowest of those was then taken, by that method and the potential's vibrations, or by DFT's own where those were in doubt. It's used in every method. The model with no outer waters uses the form from which that cluster was begun, which needn't be its own lowest. Except under its clusters, a species is described below as it is with no outer waters.", "outer_waters": "The learned potential searched about 250 arrangements of the outer waters on that form, and B3LYP-D4 relaxed the whole of the likeliest cluster in which the solute keeps its protons and ligands. Its vibrations are from one-sided differences of DFT's forces, less the potential's estimate of their anharmonic error. A solute X has the chemical potential of X(H₂O)₁₂, less that of (H₂O)₁₂ at a twelfth of the liquid's concentration. One minimum so stands for the liquid's many arrangements. Bound waters may come off as it relaxes, which leaves more than 12 outer ones, and those further ones are subtracted at water's own chemical potential. The solute's conformation isn't searched again among the waters, so it may keep an inner hydrogen bond that they would really open. A free ligand, or an ion with only water's ligands, usually has the mean of two or three independent searches. Any CCSD(T) value with outer waters is ωB97M-V's, plus what CCSD(T) changes in the reaction without them, in which each proton is for this counted as H₃O⁺ less H₂O. There is none if a species has another form among the waters.", "free_energies": "All methods share the terms for nuclear motion: a rigid rotor with B3LYP-D4's unscaled harmonic vibrations, from differences of its forces, with Grimme's free-rotor entropy for modes under about 100 cm⁻¹. Small imaginary wavenumbers, which waters' nearly free turns often give, count as real. The terms include the spin's multiplicity and the symmetry number, which for a complex and its clusters is that of its donors on the nearest ideal polyhedron, halved if it's chiral and its ligand isn't. A linear complex has the whole molecule's, if that is larger. Other forms, conformers and orbital degeneracy aren't counted. Solutes are at 1 mol/L, and water is the pure liquid.", "stand_ins": "So it searched again, with a closed-shell element standing in for the centre, for the forms of [FeCl₃(H₂O)₃], and for the forms and outer waters of [FeCl₃(H₂O)₂]⁻. DFT relaxed both results with the real element, and the second was taken if it was clearly lower or a new form.", "energies": "Final energies are single points by PySCF, in the def2-TZVPD basis with density fitting, in SMD's continuum of water at 25 °C, with SMD18's radii for Br and I and at least 2 Å for each metal. Elements past Kr have def2's scalar-relativistic core potentials, and there is no other relativity, no spin–orbit coupling and no counterpoise correction. The second continuum is C-PCM, with 1.2 times the van der Waals radii (1.32 Å for H, and at least 2.4 Å for metals) and no surface tensions. The values in a vacuum are on the same structures. There most ions with two or more negative charges don't bind their last electrons, which only the basis holds in. Open shells are unrestricted. Several fillings of the centre's open shell were tried where its levels lie close.", "water": "With outer waters, a water molecule's chemical potential is the step from (H₂O)₁₂ to (H₂O)₁₃, by the means of about 16 searches of each. Without them, it's that of one molecule in the continuum, at 55.34 mol/L.", "protons": "With outer waters, the proton's chemical potential is calculated, as the step from (H₂O)₁₂ to H⁺(H₂O)₁₂. Without them it isn't calculated: its hydration free energy is −1112.5 kJ/mol, which Tissandier and colleagues derived from measurements (as given by Kelly, Cramer and Truhlar, J. Phys. Chem. B 111, 408).", "electrons": "The electron is at the standard hydrogen electrode, with H₂ gas at 1 bar calculated in the same method.", "properties": "Charges, spins and Wiberg's bond orders are of ωB97M-V's orbitals in SMD, in intrinsic atomic orbitals that are built on the free atoms' Hartree–Fock orbitals. The frontier levels are that calculation's too, where the lowest empty one is often a diffuse state, and the dipole is about the centre of mass.", "tests": "Of 464 species that were searched again with twice the starts, 13 came out over 14 kJ/mol lower with outer waters, which is 2.5 powers of ten in a constant, and 13 as much higher. The largest fall was 25 kJ/mol. Of 925 searches of outer waters on ions that had several, 1 ended over 25 kJ/mol above their middle one, or the lower of two. Such a stray is left out, but wouldn't be noticed in a complex with a ligand, which nearly always has only one. In 189 reactions with no outer waters, ωB97M-V/def2-QZVPPD was 2.9 kJ/mol from the main method on average (4.2% of their free energies' mean size). In 189 reactions with no outer waters, ωB97M-V by Psi4 was 0.9 kJ/mol from the main method on average (1.3% of their free energies' mean size).", "runs": "The runs below include those on rival forms, whose warnings needn't apply to the forms that are used."}, "results": [{"model": "with 12 outer waters", "equation": "[FeCl₃(H₂O)₃] + e⁻ ⇌ [FeCl₃(H₂O)₃]⁻", "known_error": "Against 76 potentials that were measured, or follow from measured constants, ωB97M-V's values with 12 outer waters were 0.20 V off on average (34% of their mean size), with a mean error of +0.12. The other methods' average misses were: PBE0-D3(BJ) 0.19, r²SCAN-D4 0.31, CCSD(T) 0.08 (on 12). Between like-charged cases that differ only in the ion or the ligand, the 104 changes were off by 35% of their measured mean size, and 96% of the 83 of 0.2 V or more had the right sign. Within one oxidation state, the 46 changes were off by 14% of their measured mean size, and 100% of the 35 of 0.2 V or more had the right sign. The check of ωB97M-V, whose marks were 0.3 V, 50% and 85%, was passed. For the 5 with this case's charges, the mean error was +0.05, with a standard deviation of 0.33. For the 5 with this ion, the mean error was +0.23, with a standard deviation of 0.18. For the 6 with this ligand, the mean error was +0.02, with a standard deviation of 0.19.", "scatter": "Independent searches of one solute's outer waters scatter by about 6 kJ/mol, which here is a standard deviation of about 0.08 in the value.", "standard potential against the hydrogen electrode, in V": {"ωB97M-V": 0.9, "PBE0-D3(BJ)": 0.74, "r²SCAN-D4": 0.17}, "agreement": "The 3 methods agree in sign, and span 0.73, or 81% of ωB97M-V's value. They share the structures and the model of the water, whose errors aren't in that spread."}, {"model": "with no outer waters", "equation": "[FeCl₃(H₂O)₃] + e⁻ ⇌ [FeCl₃(H₂O)₂]⁻ + H₂O", "known_error": "Against 76 potentials that were measured, or follow from measured constants, ωB97M-V's values with no outer waters were 0.47 V off on average (83% of their mean size), with a mean error of +0.43. The other methods' average misses were: PBE0-D3(BJ) 0.36, r²SCAN-D4 0.27, LC-ωPBE-D3(BJ) 0.44, CCSD(T) 0.29 (on 12). Between like-charged cases that differ only in the ion or the ligand, the 104 changes were off by 29% of their measured mean size, and 99% of the 83 of 0.2 V or more had the right sign. Within one oxidation state, the 46 changes were off by 18% of their measured mean size, and 100% of the 35 of 0.2 V or more had the right sign. The check of ωB97M-V, whose marks were 0.3 V, 50% and 85%, was missed. For the 5 with this case's charges, the mean error was +0.32, with a standard deviation of 0.23. For the 5 with this ion, the mean error was +0.36, with a standard deviation of 0.45. For the 6 with this ligand, the mean error was +0.51, with a standard deviation of 0.38.", "standard potential against the hydrogen electrode, in V": {"ωB97M-V": 1.05, "PBE0-D3(BJ)": 0.7, "r²SCAN-D4": 0.13, "LC-ωPBE-D3(BJ)": 1.04}, "agreement": "The 4 methods agree in sign, and span 0.92, or 88% of ωB97M-V's value. They share the structures and the model of the water, whose errors aren't in that spread.", "in_another_continuum": {"ωB97M-V in C-PCM": 1.2}}], "free_energy's_parts_kJ_per_mol, with H₂ as the reductant": {"ωB97M-V energy in a vacuum": 1183.8, "ωB97M-V SMD solvation": -120.1, "the protons' cited hydration": -1112.5, "B3LYP-D4 nuclear motion, with spin and symmetry": -52.0, "total with no outer waters": -100.8, "ωB97M-V change to the model with outer waters": 14.0, "total with 12 outer waters": -86.9}, "species": [{"species": "[FeCl₃(H₂O)₃]", "spin": "sextet", "spins_tried": ["sextet"], "ωB97M-V_⟨S²⟩": 8.758, "coordination_number": 6, "shape": "distorted octahedral", "opposite_each_other": ["Cl and H₂O", "Cl and H₂O", "Cl and H₂O"], "bonds_to_the_centre": [{"donor": "Cl", "B3LYP-D4_lengths_Å": [2.292, 2.293, 2.299], "ωB97M-V_bond_orders": [0.52, 0.52, 0.51]}, {"donor": "H₂O", "B3LYP-D4_lengths_Å": [2.194, 2.204, 2.217], "ωB97M-V_bond_orders": [0.16, 0.15, 0.15]}], "ωB97M-V_charges_e": {"Fe": 1.71, "Cl, on average": -0.66, "H₂O, on average": 0.09}, "ωB97M-V_spin_on_the_centre": 4.21, "most_positive_proton": {"on": "O", "ωB97M-V_charge_e": 0.434, "B3LYP-D4_bond_length_Å": 0.972}, "ωB97M-V_levels_eV": {"highest filled": -10.016, "lowest empty": -1.433}, "ωB97M-V_dipole_D": 15.12, "ωB97M-V_SMD_solvation_energy_kJ_per_mol": -152.9, "B3LYP-D4_zero_point_energy_kJ_per_mol": 201.9, "symmetry_number": 3, "searched": {"relaxations by the learned potential": 528, "constitutions ranked by DFT": 21, "forms that DFT began to relax": 18}, "other_forms": [{"form": "[FeCl₃(H₂O)₂]", "spin": "sextet", "shape": "trigonal bipyramidal", "donors": {"Cl": 3, "H₂O": 2}, "free_energy_above_it_with_no_outer_waters_kJ_per_mol": {"ωB97M-V": 9.8, "PBE0-D3(BJ)": 3.4, "r²SCAN-D4": 6.2, "LC-ωPBE-D3(BJ)": 2.7}}, {"form": "[FeCl₃(H₂O)]", "spin": "sextet", "shape": "tetrahedral", "donors": {"Cl": 3, "H₂O": 1}, "free_energy_above_it_with_no_outer_waters_kJ_per_mol": {"ωB97M-V": 12.1, "PBE0-D3(BJ)": 1.0, "r²SCAN-D4": 6.2, "LC-ωPBE-D3(BJ)": -1.1}}], "B3LYP-D4_harmonic_wavenumbers_cm⁻¹": "42 82 92 95 105 129 143 147 155 169 176 192 222 228 302 306 307 318 422 476 483 578 604 622 1555 1564 1580 3738 3739 3741 3817 3818 3818", "B3LYP-D4_atoms_Å": "Fe 0.000 0.000 0.000; Cl -0.738 2.166 0.153; Cl 1.275 -0.165 1.897; Cl -1.882 -1.130 0.682; O -0.792 -0.224 -2.059; O 0.969 -1.858 -0.685; O 1.696 0.759 -1.167; H -1.763 -0.237 -2.103; H -0.511 0.470 -2.678; H 1.139 -2.505 0.020; H 0.446 -2.328 -1.356; H 1.520 1.544 -1.713; H 2.070 0.095 -1.770", "its_clusters_with_outer_waters": [{"hydrogen_bonds_given_to_the_outer_waters": 5, "hydrogen_bonds_taken_from_them": 2, "ωB97M-V_charge_on_them_e": 0.31, "B3LYP-D4_bonds_to_the_centre_Å": {"Cl": [2.322, 2.356, 2.368], "H₂O": [2.096, 2.133, 2.158]}, "ωB97M-V_chemical_potential_less_that_with_no_outer_waters_kJ_per_mol": -19.9}], "the_first_cluster's_B3LYP-D4_atoms_Å": "Fe 0.000 0.000 0.000; Cl -0.965 1.888 1.054; Cl 1.192 -0.663 1.879; Cl -1.807 -1.490 0.254; O -0.935 0.505 -1.850; O 1.050 -1.501 -1.139; O 1.566 1.200 -0.706; H -1.914 0.601 -1.771; H -0.651 1.342 -2.299; H 1.977 -1.281 -1.321; H 0.665 -1.811 -2.008; H 1.521 2.181 -0.544; H 1.862 1.089 -1.649; O -2.420 3.630 -1.193; H -2.802 4.471 -0.898; H -1.965 3.253 -0.410; O 2.459 1.056 -3.243; H 3.352 0.691 -3.333; H 1.890 0.562 -3.902; O 0.026 -2.369 -3.441; H 0.285 -3.270 -3.687; H -0.963 -2.393 -3.289; O 2.853 5.405 -5.185; H 3.818 5.510 -5.180; H 2.649 5.078 -6.075; O -3.611 1.203 -1.758; H -4.155 0.898 -1.017; H -3.387 2.142 -1.562; O 1.911 3.750 -3.190; H 2.256 2.836 -3.318; H 2.277 4.310 -3.913; O -2.579 -2.284 -2.872; H -2.492 -1.984 -1.947; H -2.924 -1.499 -3.370; O -3.519 -0.082 -4.214; H -2.773 0.385 -4.655; H -3.676 0.444 -3.400; O 1.600 3.884 -0.485; H 1.729 4.008 -1.457; H 0.711 4.226 -0.301; O -0.648 2.849 -3.167; H 0.231 3.300 -3.188; H -1.230 3.346 -2.553; O 0.901 -0.247 -4.980; H 0.565 -1.031 -4.487; H 0.103 0.303 -5.156; O -1.359 1.334 -5.279; H -1.155 1.996 -4.570; H -1.496 1.844 -6.091"}, {"species": "[FeCl₃(H₂O)₂]⁻", "spin": "quintet", "spins_tried": ["quintet"], "ωB97M-V_⟨S²⟩": 6.007, "coordination_number": 5, "shape": "trigonal bipyramidal", "opposite_each_other": ["H₂O and H₂O"], "bonds_to_the_centre": [{"donor": "Cl", "B3LYP-D4_lengths_Å": [2.318, 2.387, 2.388], "ωB97M-V_bond_orders": [0.36, 0.29, 0.29]}, {"donor": "H₂O", "B3LYP-D4_lengths_Å": [2.259, 2.261], "ωB97M-V_bond_orders": [0.12, 0.12]}], "ωB97M-V_charges_e": {"Fe": 1.28, "Cl, on average": -0.79, "H₂O, on average": 0.05}, "ωB97M-V_spin_on_the_centre": 3.74, "most_positive_proton": {"on": "O", "ωB97M-V_charge_e": 0.418, "B3LYP-D4_bond_length_Å": 0.972}, "ωB97M-V_levels_eV": {"highest filled": -8.359, "lowest empty": 0.637}, "ωB97M-V_dipole_D": 3.77, "ωB97M-V_SMD_solvation_energy_kJ_per_mol": -242.3, "B3LYP-D4_zero_point_energy_kJ_per_mol": 132.9, "symmetry_number": 6, "searched": {"relaxations by the learned potential": 704, "constitutions ranked by DFT": 22, "forms that DFT began to relax": 18}, "other_forms": [{"form": "[FeCl₃(H₂O)]⁻", "spin": "quintet", "shape": "tetrahedral", "donors": {"Cl": 3, "H₂O": 1}, "free_energy_above_it_with_no_outer_waters_kJ_per_mol": {"ωB97M-V": -4.0, "PBE0-D3(BJ)": -9.3, "r²SCAN-D4": -5.9, "LC-ωPBE-D3(BJ)": -10.8}}, {"form": "[FeCl₃(H₂O)₃]⁻", "spin": "quintet", "shape": "octahedral", "donors": {"Cl": 3, "H₂O": 3}, "free_energy_above_it_with_no_outer_waters_kJ_per_mol": {"ωB97M-V": 17.7, "PBE0-D3(BJ)": 24.2, "r²SCAN-D4": 21.2, "LC-ωPBE-D3(BJ)": 25.6}}], "B3LYP-D4_harmonic_wavenumbers_cm⁻¹": "57 63 86 98 106 119 126 131 173 180 234 256 263 295 403 418 467 501 1572 1575 3734 3738 3812 3815", "B3LYP-D4_atoms_Å": "Fe 0.000 0.000 0.000; Cl -1.425 -0.781 -1.749; Cl 1.780 -1.279 0.754; Cl -0.468 2.144 0.940; O -1.487 -0.859 1.469; O 1.204 1.069 -1.586; H -1.869 -0.125 1.979; H 1.120 2.026 -1.435; H 0.781 0.913 -2.447; H -2.232 -1.233 0.970", "forms_compared_with_outer_waters": {"about": "Each is from its own search, and as DFT left it. Their free energies are by ωB97M-V and the learned potential's vibrations, and are unsure by about 10 kJ/mol. ", "forms": [{"form": "[FeCl₃(H₂O)₃]⁻", "spin": "quintet", "shape": "octahedral", "donors": {"Cl": 3, "H₂O": 3}, "free_energy_kJ_per_mol": 0}, {"form": "[FeCl₃(H₂O)₂]⁻", "spin": "quintet", "shape": "trigonal bipyramidal", "donors": {"Cl": 3, "H₂O": 2}, "free_energy_kJ_per_mol": 23}, {"form": "[FeCl₃(H₂O)]⁻", "spin": "quintet", "shape": "tetrahedral", "donors": {"Cl": 3, "H₂O": 1}, "free_energy_kJ_per_mol": 23}]}, "its_clusters_with_outer_waters": [{"its_form_in_this_cluster": {"form": "[FeCl₃(H₂O)₃]⁻", "spin": "quintet", "shape": "octahedral", "donors": {"Cl": 3, "H₂O": 3}}, "hydrogen_bonds_given_to_the_outer_waters": 6, "hydrogen_bonds_taken_from_them": 9, "ωB97M-V_charge_on_them_e": -0.09, "B3LYP-D4_bonds_to_the_centre_Å": {"Cl": [2.517, 2.603, 2.611], "H₂O": [2.118, 2.125, 2.241]}, "ωB97M-V_chemical_potential_less_that_with_no_outer_waters_kJ_per_mol": -22.0}], "the_first_cluster's_B3LYP-D4_atoms_Å": "Fe 0.000 0.000 0.000; Cl 1.343 1.643 -1.522; Cl -2.077 0.122 -1.416; Cl -1.153 -1.646 1.654; O 0.832 -1.629 -1.082; O -0.525 1.706 1.140; O 1.745 -0.155 1.397; H 0.937 -2.450 -0.537; H 1.733 -1.434 -1.451; H -1.230 1.549 1.805; H 0.222 2.161 1.606; H 2.404 0.562 1.250; H 1.436 -0.068 2.336; O -2.684 0.939 2.767; H -2.419 0.029 2.520; H -3.259 1.253 2.021; O 4.970 -0.597 0.023; H 5.918 -0.791 -0.028; H 4.575 -1.294 0.599; O 3.219 -0.823 -2.136; H 2.826 0.074 -2.151; H 3.904 -0.770 -1.431; O -2.652 4.196 0.083; H -1.992 4.251 0.791; H -2.147 3.872 -0.704; O -0.873 1.903 4.631; H -1.590 1.682 3.995; H -0.498 2.734 4.301; O 3.604 1.760 0.669; H 4.230 1.028 0.463; H 3.076 1.876 -0.150; O 0.681 -0.286 3.879; H 0.000 -0.830 3.433; H 0.192 0.519 4.174; O 1.088 -3.725 0.662; H 0.397 -3.295 1.205; H 1.935 -3.388 1.032; O -1.422 3.115 -2.126; H -1.764 2.199 -2.020; H -0.463 2.980 -1.988; O -3.991 1.796 0.544; H -3.580 2.685 0.411; H -3.496 1.221 -0.079; O 1.575 3.006 2.312; H 1.651 2.765 3.248; H 2.378 2.636 1.895; O 3.372 -2.316 1.489; H 2.754 -1.538 1.518; H 3.645 -2.462 2.407"}], "run_times": ["a search by a learned potential (OrbMol-v2, with a cheap continuum), with single points by B3LYP-D4 in C-PCM water in PySCF, 3 runs (3 to 13 atoms): 18 to 186 s each on 8 vCPUs (AMD EPYC, Intel Xeon).", "relaxation of the likeliest forms by B3LYP-D4 in C-PCM water, in PySCF, 6 runs (10 to 13 atoms): 286 to 1,346 s each on 8 vCPUs (AMD EPYC, Intel Xeon).", "a search by a learned potential (OrbMol-v2, with a cheap continuum), with single points and forces by B3LYP-D4 in C-PCM water in PySCF, 2 runs (13 to 16 atoms): 222 to 346 s each on 8 vCPUs (AMD EPYC, Intel Xeon).", "a search by a learned potential (OrbMol-v2, with a cheap continuum and a closed-shell stand-in for the centre), with single points and forces by B3LYP-D4 in C-PCM water in PySCF, 2 runs (13 atoms): 185 to 322 s each on 8 vCPUs (AMD EPYC, Intel Xeon).", "relaxation of the likeliest forms by B3LYP-D4 in C-PCM water, in PySCF (3 atoms): 17 s on 4 vCPUs (AMD EPYC).", "vibrations by B3LYP-D4 in C-PCM water, in PySCF, 4 runs (2 to 7 atoms): 5 to 284 s each on 4 vCPUs (AMD EPYC, Intel Xeon).", "def2-TZVPD single points in PySCF, in four functionals in SMD water, and in ωB97M-V also in C-PCM and a vacuum, 12 runs (2 to 13 atoms): 5 to 467 s each on 4 vCPUs (AMD EPYC, Intel Xeon).", "vibrations by B3LYP-D4 in C-PCM water, in PySCF, 4 runs (10 to 13 atoms): 149 to 275 s each on 16 vCPUs (AMD EPYC, Intel Xeon).", "a search of outer waters by a learned potential (OrbMol-v2, with a cheap continuum), 5 runs (43 to 49 atoms): 638 to 1,127 s each on 32 vCPUs (AMD EPYC).", "relaxation with outer waters by B3LYP-D4 in C-PCM water, in PySCF, 9 runs (43 to 49 atoms): 966 to 2,795 s each on 16 vCPUs (AMD EPYC, Intel Xeon).", "vibrations with outer waters by B3LYP-D4 in C-PCM water, in PySCF, 6 runs (49 atoms): 1,443 to 1,677 s each on 32 vCPUs (AMD EPYC, Intel Xeon).", "def2-TZVPD single points in PySCF, in three functionals in SMD water, 5 runs (43 to 49 atoms): 982 to 1,509 s each on 16 vCPUs (AMD EPYC, Intel Xeon).", "a search by a learned potential (OrbMol-v2, with a cheap continuum and a closed-shell stand-in for the centre), with single points by B3LYP-D4 in C-PCM water in PySCF (10 atoms): 118 s on 8 vCPUs (AMD EPYC).", "a search for forms with more bound waters by a learned potential (OrbMol-v2, with a cheap continuum), with single points by B3LYP-D4 in C-PCM water in PySCF (13 atoms): 40 s on 8 vCPUs (AMD EPYC).", "a search of outer waters by a learned potential (OrbMol-v2, with a cheap continuum), with a closed-shell stand-in for the centre, 4 runs (43 to 49 atoms): 510 to 769 s each on 32 vCPUs (AMD EPYC, Intel Xeon).", "relaxation by B3LYP-D4 in C-PCM water, in PySCF (2 atoms): 17 s on 4 vCPUs (AMD EPYC)."]}